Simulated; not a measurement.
{"formula": "CuSiO3", "space_group": "Pmma", "property": "effective masses", "method": {"name": "r²SCAN+rVV10 without spin–orbit coupling or phonons, as the bare bands' conductivity masses, averaged over each edge's carriers at 300 K", "program": "The DFT code and BoltzTraP2 26.3.1"}, "notes": ["The layers lie in the ab plane.", "A carrier's mass is the harmonic mean over directions.", "The distance to the next band is the least at one k-point, among the states within 0.1 eV of the edge.", "The moments are held in their order, which a real crystal may have lost at 300 K. Another order, even of nearly the same energy, can halve or double a heavy mass.", "Values are capped at 50 mₑ. A heavier mass is only rough, and the interpolation's noise can make it far too light.", "The magnetic cell is 4 times as large as the crystal's primitive cell. That folds the bands, so the next band can be the same one, brought from another wavevector.", "The remaining notes are on the crystal's structure and ground state.", "A non-collinear magnetic order, of which none was calculated, may be lower.", "Without a U, the gap in r²SCAN+rVV10 of a compound with moments on an open d shell can be several times too narrow.", "r²SCAN+rVV10 can choose the wrong magnetic order, or give one to a crystal that really has none."], "caution": "Some of these results are doubtful; see the notes after them.", "structure": {"cell": {"a": 8.579, "b": 2.833, "c": 4.612}, "sites": [["Cu", "2a", 0, 0, 0], ["Si", "2f", 0.25, 0.5, 0.4125], ["O", "2e", 0.25, 0, 0.6014], ["O", "4j", 0.0938, 0.5, 0.2165]], "relaxed_in": "r²SCAN+rVV10", "starting_structure": "a calculated one from the Materials Project"}, "values": {"electron_mass_mₑ": 11, "electron_masses_by_direction_mₑ": {"along a": 5.2, "along b": 15, "along c": "over 50"}, "electron_mass_within_layers_mₑ": 7.8, "electron_density_of_states_mass_mₑ": 9.8, "effective_density_of_conduction_states_at_300_K_per_cm3": 7.7e+20, "distance_to_the_next_conduction_band_of_its_spin_eV": 0.0, "hole_mass_mₑ": 8.8, "hole_masses_by_direction_mₑ": {"along a": 3.2, "along b": "over 50", "along c": "over 50"}, "hole_mass_within_layers_mₑ": 6.1, "hole_density_of_states_mass_mₑ": 10, "effective_density_of_valence_states_at_300_K_per_cm3": 8.5e+20, "distance_to_the_next_valence_band_of_its_spin_eV": 0.06}, "ground_state": {"method": "r²SCAN+rVV10", "program": "dft", "energy_above_hull_meV_per_atom": 56, "magnetic_order": "antiferromagnetic"}, "notes_on_the_results": {"notes": ["Electrons: 5.17 mₑ along a, 15.4 along b and 150 along c, with a harmonic mean of 11.3. Within the layers the mass runs from 5.17 mₑ along a to 15.4 along b, with a harmonic mean of 7.75. Their density-of-states mass, with all bands and valleys, is 9.80 mₑ. At the edge's own wavevector, the next band of its spin lies 0.19 eV higher. Among the states within 0.1 eV of the edge, that vertical distance falls to zero.", "Holes: 3.23 mₑ along a, 62 along b and 70 along c, with a harmonic mean of 8.81. Within the layers the mass runs from 3.23 mₑ along a to 62 along b, with a harmonic mean of 6.13, or 6.06 with the heavier counted as 50. Their density-of-states mass, with all bands and valleys, is 10.5 mₑ. At the edge's own wavevector, the next band of its spin lies 0.28 eV lower. Among the states within 0.1 eV of the edge, that vertical distance falls to about 0.06 eV.", "The gap of these bands, 1.76 eV, is well under HSE06's, 4.32, but HSE06 can overstate the gaps of such compounds, so either may be the nearer.", "The remaining notes are on the crystal's structure and ground state.", "An estimate puts this formula's other structure higher. It rests on a stored DFT result in the DFT code's r²SCAN, shifted by a fit to the scale of the DFT code's r²SCAN+rVV10. Only the shift depends on a structure that a learned potential relaxed."], "on_the_method": {"known_error": "We have no test on magnets or on bands as narrow as its electrons' and holes', whose masses depend strongly on the functional, and whose real carriers often hop as small polarons."}}, "run_times": {"this_property": ["r²SCAN+rVV10 single point with band energies, 8 runs (40 atoms, 96 k-points, spin-polarised): from 20 s (bands at 1 k-point) to 2.4 min (bands at 160 k-points) on 16 vCPUs (AMD EPYC), summing to 12 min.", "BoltzTraP2, band interpolation and Boltzmann transport (40 atoms, 20 bands, 293 irreducible k-points): 7 s on 4 vCPUs (AMD EPYC).", "Together these used 3.3 vCPU-hours."]}}